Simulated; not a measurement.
{"step": "MoO(OH)I2* → MoO2I2* + H*", "face": "Mo(321)", "about": "Part of a network of reactions for the thermal atomic layer deposition of Mo on itself. The slab was cut from the crystal at rev-vdW-DF2's lattice (a = 3.149 Å), and is 8.2 Å thick, with its lowest 45% of atoms held. It has narrow (110) terraces, between close-packed steps. In rev-vdW-DF2's tests of this slab with Cl, CO and an adatom, a finer k-mesh than the energies' moved an energy of adsorption by up to 0.02 eV (0.9%), a wider cell (where the site was the same) by 0.010 eV (0.5%), and more held layers by 0.007 eV (0.4%), where the percentages are of those energies' mean size.", "method": "Plane-wave PAW DFT in our DFT code. rev-vdW-DF2 made the structures and vibrations, from starts that learned potentials proposed, and r²SCAN+rVV10, optB88-vdW and RPBE are single points on those structures. optB88-vdW is close kin to rev-vdW-DF2, so their agreement shows little, and RPBE has no dispersion, so it binds large fragments too weakly. A star marks what is adsorbed. Each fragment is alone in its cell on a clean face, where a film that grows is crowded and rough. Energies are electronic, with no zero-point energy unless they say so. The slab is Mo66, with its lowest 30 atoms held, in a cell of 1.11 nm² by 25 Å, with a dipole correction. Its k-mesh is 2×2 shifted for structures and 3×3 for energies, which are extrapolated from a Gaussian smearing of 0.2 eV. Each energy had a search for lower electronic states. rev-vdW-DF2's also tested for a magnet, and the other methods have spin only where it found one. Wavenumbers are with the slab held still, so by the reduced mass the stretch of a bond to one of its atoms is too low, by up to about half where that atom is much the lighter. Reactants and products are each at their lowest found, and apart, from runs that aren't among those timed here. For a metal complex that any cycle doses, a whole silane, H2, O2, O3 and N2O, that is only among the forms in which it lands from the gas. Atoms count as bonded within 1.22 times the sum of their covalent radii plus 0.1 Å, and hollows of different stacking aren't told apart.", "search": "The learned potential PET-MAD began 18 scans and 40 guesses with the bonds half made, and refined the lowest, which it also tried at 24 other places. Another learned potential climbed from 32 copies of the lowest tops. A second search began from a low pose of MoO(OH)I2* that DFT had relaxed, and DFT also tried pulling that apart. DFT tried 4 of the lowest paths, and a lower one may exist. Moves between sites and conformers are taken to be faster than the step. One calculator jumped between all these structures, which is the likely cause of any warning on its trajectory's energy.", "known_errors": ["Against 15 barriers of small molecules on Ru, Rh, Ir and NiAl, derived from measurements (three are those of functionals that match molecular beams, one of them RPBE), the mean absolute error was 0.41 eV (46% of the mean size) in rev-vdW-DF2, 0.50 (55%) in r²SCAN+rVV10, 0.35 (39%) in optB88-vdW and 0.16 (18%) in RPBE. On average rev-vdW-DF2 put the 7 from the gas 0.56 eV (77%) too low, the 5 splittings on the surface 0.29 eV (31%) too low and the 3 recombinations 0.28 eV (22%) too high. In rev-vdW-DF2, 29 differences between them of over 0.2 eV (0.87 on average) were 58% off, and 86% had the right sign. So rev-vdW-DF2 missed our pass mark (0.2 eV and 25%, with differences under 50% off and 85% right in sign). RPBE met it. Trends between faces are barely tested. No measured case had a halogen, a precursor or a large ligand, or was on Mo or a silicide.", "In all 26 whole reactions that were checked against tabulated enthalpies (of metal halides, carbonyls and RuO₄), all four methods put the way from the gaseous precursor to the film too far uphill, by a mean 1.6 to 1.9 eV a molecule (47% to 57% of the mean size). Their spread doesn't show this error, and how it's shared among the steps is unknown.", "A random 162 steps were searched again on PET-MAD alone, about three times as hard and from another seed. In rev-vdW-DF2 its top was over 0.1 eV lower (about 14% of a typical barrier) in 24, and that much higher in 11. Only 10 of the lower ones were converged saddles that lead to the products, and those were at most 0.5 eV lower.", "As a test of the program alone, VASP made r²SCAN+rVV10 single points on the same structures for 1099 steps of smaller fragments without spin. Its barriers differed from our DFT code's by a mean 0.004 eV (0.6% of their mean size), and by at most 0.03."], "outcome": "The top is a saddle that was converged on DFT's forces, with a negative curvature along its mode. DFT relaxations from its two sides gave the structures before and after it. Those could stop at 0.05 eV/Å, so either may be a shelf and no true minimum.", "reaction_energy_eV": {"rev-vdW-DF2": -0.74, "r²SCAN+rVV10": -0.82, "optB88-vdW": -0.73, "RPBE": -0.56, "range": "0.26 eV, 36% of their mean size (0.09 eV without RPBE)", "signs": "agree"}, "in_rev-vdW-DF2": {"apart": {"MoO(OH)I2*": "Mo to 6 Mo; I to 3 Mo; I to 2 Mo; O to 1 Mo; O to 2 Mo", "MoO2I2*": "Mo to 6 Mo; I to 1 Mo; I to 3 Mo; O to 3 Mo; O to 2 Mo", "H*": "H to 2 Mo"}, "along_the_path": {"before": {"eV_against_the_top_on_the_structures_mesh": -0.45, "parting_O4–H5_Å": 0.99, "bonded": "Mo to 6 Mo; I to 3 Mo; I to 1 Mo; O to 1 Mo; O to 2 Mo"}, "top": {"eV_against_the_top_on_the_structures_mesh": 0.0, "parting_O4–H5_Å": 1.27, "bonded": "Mo to 6 Mo; I to 3 Mo; I to 1 Mo; O to 3 Mo; H to 1 Mo; O to 2 Mo"}, "after": {"eV_against_the_top_on_the_structures_mesh": -1.48, "parting_O4–H5_Å": 3.48, "bonded": "Mo to 6 Mo; I to 3 Mo; I to 1 Mo; O to 3 Mo; H to 3 Mo; O to 2 Mo"}}, "at_the_top": {"bonds_to_the_slab_Å": {"Mo1–Mo(s)": [2.51, 2.68, 2.7, 2.99, 3.09, 3.11], "I2–Mo(s)": [2.86, 2.87, 2.93], "I3–Mo(s)": [2.83], "O4–Mo(s)": [2.16, 2.39, 2.44], "H5–Mo(s)": [2.09], "O6–Mo(s)": [1.99, 2.06]}, "own_bonds_Å": {"Mo1–I3": 2.77, "Mo1–O4": 2.17, "Mo1–O6": 2.12}, "bader_charge_e": -2.09, "bader_charges_e": {"Mo1": 0.73, "I2": -0.41, "I3": -0.39, "O4": -1.09, "H5": 0.13, "O6": -1.06}, "work_function_eV": {"clean": 4.45, "with_it": 4.47}, "d_band_centre_of_the_bonded_atoms_when_clean_eV": -0.18, "largest_move_of_a_slab_atom_Å": 0.17, "wavenumbers_cm-1": "1369i 36 48 62 66 99 115 135 147 190 226 255 303 365 410 518 556 1042", "structure_Å": "Mo1 0.00 0.00 0.83; I2 3.00 1.32 2.05; I3 -0.94 2.34 1.97; O4 0.92 -1.97 0.91; H5 2.04 -2.04 0.30; O6 -1.69 -1.07 1.55; Mo(s) -0.97 0.31 -1.46; Mo(s) 1.09 -1.55 -1.49; Mo(s) 0.02 2.73 -0.66; Mo(s) 2.04 0.91 -0.69; Mo(s) -1.03 -2.35 0.06; Mo(s) -2.99 -0.45 0.17; Mo(s) 2.99 3.37 0.05; Mo(s) 5.03 1.33 0.02; Mo(s) 1.02 -4.19 0.03"}}, "doubts": ["Some of these results are doubtful; see the notes after them."], "notes_on_the_results": {"doubts": ["MoO(OH)I2* is 0.19 eV higher in rev-vdW-DF2 in the lowest pose found with no bond past the usual limit."]}, "run_times": ["a search for a fragment's poses with the learned potential PET-MAD (72 atoms): 421 s on 16 vCPUs (Intel Xeon).", "a search for a step's saddles with the learned potential PET-MAD, 2 runs (72 atoms): 380 to 999 s each on 16 vCPUs (AMD EPYC, Intel Xeon).", "rev-vdW-DF2 search for a saddle and its ends in our DFT code, with the learned potential PET-MAD choosing the steps, 5 runs (72 atoms): 503 to 3,015 s each on 16 vCPUs (AMD EPYC).", "rev-vdW-DF2 relaxation of a slab in our DFT code (66 atoms): 29 s on 16 vCPUs (AMD EPYC).", "rev-vdW-DF2 single point on a slab in our DFT code, with a search for lower electronic states, 3 runs (66 to 72 atoms): 16 to 344 s each on 16 vCPUs (AMD EPYC).", "r²SCAN+rVV10 single point on a slab in our DFT code, with a search for lower electronic states, 2 runs (66 to 72 atoms): 117 to 216 s each on 16 vCPUs (AMD EPYC).", "optB88-vdW single point on a slab in our DFT code, with a search for lower electronic states, 2 runs (66 to 72 atoms): 36 to 211 s each on 16 vCPUs (AMD EPYC, Intel Xeon).", "RPBE single point on a slab in our DFT code, with a search for lower electronic states, 2 runs (66 to 72 atoms): 34 to 48 s each on 16 vCPUs (AMD EPYC).", "searches for saddles and their ends with a learned potential, and not DFT (72 atoms): 6 s on one shared H100.", "rev-vdW-DF2 force constants of an adsorbate by finite differences in our DFT code (72 atoms): 726 s on 16 vCPUs (Intel Xeon)."]}